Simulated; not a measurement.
{"formula": "YB3O6", "space_group": "Ibam", "property": "elastic stiffness", "method": {"name": "r²SCAN, from the stresses under strains of about 0.5% with the atoms relaxed, at 0 K", "program": "dft", "known_error": "In our tests of r²SCAN on semiconductors and insulators without moments, the bulk modulus was typically 6% from the measured one (167 crystals), and the shear modulus 4%, mostly too high (57)."}, "notes": ["The constants are the independent ones, in Voigt's notation, with x along a and y in the plane of a and b.", "The first three moduli are a polycrystal's, as Hill's means of Reuss's and Voigt's bounds, and they give the sound speeds and the Debye temperature. The hydrostatic bulk modulus is a single crystal's, in the limit of zero pressure. The minimum conductivity is Cahill's estimate of what vibrations alone would carry in the same solid fully disordered, at high temperature, and isn't the crystal's.", "An elastically stable crystal can still have unstable vibrations.", "The remaining notes are on the crystal's structure and ground state.", "The gap in r²SCAN is typically 20 to 30% too narrow, by our tests."], "values": {"bulk_modulus_GPa": 155, "shear_modulus_GPa": 64.0, "young_modulus_GPa": 169, "poisson_ratio": 0.32, "elastically_stable": true, "elastic_constants_GPa": {"C11": 217, "C12": 76.2, "C13": 71.9, "C22": 280, "C23": 151, "C33": 355, "C44": 115, "C55": 34.6, "C66": 32.8}, "density_g_per_cm3": 3.69, "hydrostatic_bulk_modulus_GPa": 149, "bulk_modulus_bounds_GPa": [149, 161], "shear_modulus_bounds_GPa": [54.8, 73.3], "universal_anisotropy_index": 1.8, "bulk_over_shear_modulus": 2.42, "young_moduli_along_x_y_z_GPa": [193, 206, 269], "linear_compressibilities_along_x_y_z_per_TPa": [3.51, 1.92, 1.29], "longitudinal_sound_speed_km_per_s": 8.07, "transverse_sound_speed_km_per_s": 4.17, "mean_sound_speed_km_per_s": 4.67, "debye_temperature_K": 649, "minimum_lattice_thermal_conductivity_W_per_m_K": 2.0}, "structure": {"cell": {"a": 6.063, "b": 8.327, "c": 7.759}, "sites": [["Y", "4a", 0, 0, 0.25], ["B", "4b", 0.5, 0, 0.25], ["B", "8j", 0.1199, 0.3142, 0], ["O", "8j", 0.0664, 0.1588, 0], ["O", "16k", 0.1529, 0.3997, 0.1519]], "relaxed_in": "r²SCAN", "starting_structure": "a calculated one from the Alexandria database"}, "ground_state": {"method": "r²SCAN", "program": "dft", "energy_above_hull_meV_per_atom": 0, "magnetic_order": "none"}, "notes_on_the_results": {"notes": ["The constants hold only for small strains, and can differ under ones of about 1%.", "The strained cells that give the constants were all run in the DFT code. The run times, inputs and messages also cover other runs of strained cells, which were set aside."]}, "run_times": {"this_property": ["r²SCAN relaxation in a fixed cell for the elastic constants, 7 runs (20 atoms, 96 k-points): from 8 s (2 steps) to 19 s (7 steps) on 16 vCPUs (AMD EPYC), summing to 1.7 min.", "r²SCAN relaxation in a fixed cell for the elastic constants, 6 runs (20 atoms, 96 k-points): from 26 s to 1.9 min (both of those: 6 steps) on 4 vCPUs (Intel Xeon), summing to 4.5 min.", "Together these used 45 vCPU-minutes."]}}